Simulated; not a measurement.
{"title": "ClF₃ breaking its Cl–F bond, on bare anatase TiO₂(101)", "sort": "an etchant's dissociation", "process": "chemical etching, by neutral molecules or atoms in a vacuum, with no ions, light or solvent", "equation": "the surface + ClF₃(g) → ClF₂ (on 1 O) + F (on 1 Ti)", "notation": "A star marks an atom that is bound to the rest of the solid, a dot a dangling bond, and (g) one molecule or atom in the gas.", "surface": "bare anatase TiO₂(101).", "molecules": ["ClF₃, chlorine trifluoride"], "series": [{"series": "A molecule breaks one of its bonds on a bare surface (the surface: bare anatase TiO₂(101))", "what_changes": "the etchant", "here": "ClF₃"}, {"series": "A molecule breaks one of its bonds on a bare surface (the etchant: ClF₃)", "what_changes": "the surface and its site", "here": "bare anatase TiO₂(101)"}], "method": {"slab": "The slab was cut from the bulk crystal, with 4 corrugated layers, of which the lowest is held. Its back is bare and relaxed. For this record DFT relaxed all but the 36 held atoms of the slab's 144 (Ti₄₈O₉₆), in a periodic cell of 11.33 by 10.25 Å at 90° (1.16 nm²) that is 30 Å high. The cell's sides and the held atoms' places were set beforehand, with our DFT code, another plane-wave PAW code.", "dft": "Plane-wave PAW DFT in VASP 6.6.1, with a cutoff of 500 eV, the Γ point alone, Gaussian smearing of 0.01 eV and a dipole correction. Each gas is one molecule in a box, at the same cutoff. The PAW datasets are VASP's Cl_h, F_GW_new, O_GW_new and Ti_sv_GW, whose projectors are applied in real space on slabs. Structures were converged on r²SCAN+rVV10's own forces, to 0.03 eV/Å unless a doubt says otherwise, by our optimiser, in which a learned potential only chooses the next point. Each energy is then a single point from a fresh start, with its total moment held at a whole number. Where a closed shell on a slab had orbitals that polarise easily, or a narrow gap, a start with opposed moments was tried too, and a triplet if that won, if the gap was narrow or, in r²SCAN+rVV10, if one atom had filled and empty levels close together. A molecule with a small gap was tried at other total moments. Other methods began from r²SCAN+rVV10's moments, and on a slab kept an open shell's total. The lowest state is given, and that search can miss a lower one. The values in HSE06-D3(BJ), rev-vdW-DF2 and RPBE are such single points on r²SCAN+rVV10's structures, and not those methods' own minima or saddles. RPBE has no dispersion term, so can put a state that dispersion binds, as it does a large adsorbed molecule, far too high. Short launches in RPBE start each run, seed its spins, and print the charges of r²SCAN+rVV10's orbitals, which they then hold still. Their energies and forces, of which VASP can warn, aren't used. HSE06's exact exchange is on VASP's coarser grid (PRECFOCK = Fast), which by an estimate puts about 1% of such cases off by 0.02 to 0.05 eV, or over 10% of a small value.", "search": "Paths were searched with the potential PET-MAD (PET-MAD-S 1.6, learned from r²SCAN without spin), with D3(BJ) added. From 4 choices of reacting atoms it relaxed 112 poses with the bonds half made, tried to climb from 20 of them to saddles, and drove the bonds from 10 other starts, and found 9 paths, repeats included. One of the lowest paths was then tried in DFT. A lower path, or another reaction altogether, may exist. Any barrier between the gas and the path's start wasn't searched for in DFT. Beside those counts, a second search from 40 new starts, with another learned potential, offered DFT no further path. The lowest product was sought from poses of the whole gas, and then by 211 relaxations in another learned potential, with the fragments set down at random sites or as in like cases' products. DFT relaxed 5 of the forms that those searches gave. The times that are listed leave out those searches' runs on the potentials.", "zero_point_terms": "They are harmonic, from the vibrations of 11 atoms at and around the reacting bonds, with all the others held. DFT's are from central differences of 0.03 Å, which soften the turning of an X–H, so that a free H₂'s or HF's reads up to about 200i cm⁻¹. "}, "known_errors": ["This sort of step hasn't been checked against measurements. Where 17 saddles from the same search were set against experiments, mostly for small molecules on silicon and metals, r²SCAN+rVV10's energy from the gas was off by 0.38 eV on average (70% of their mean size), and too low in 16. These checks, and any counts of repeated searches, are from calculations in our DFT code, another code. The quickest 26 of 28 steps that were searched afresh in both codes had the same sort of outcome, though in one a search found only a part of the path. Their r²SCAN+rVV10 barriers and other energies differed by a mean 0.018 eV (under 2%), and by at most 0.05 eV but for two reaction energies (0.13 and 0.28 eV), whose searches probably found different products. The other 2 weren't compared.", "In a random 44 steps with a whole barrier, a harder search from another seed moved that by a mean 0.04 eV (3%), and lowered no highest saddle by over 0.05 eV, but in two it found only a barrier 0.3 or 0.5 eV (5 or 48%) higher. Of eight with a partial or stray path, it lowered one by 1.05 eV (75% of those barriers' mean). Of 11 with no barrier, it gave a saddle in one. ", "Energies are electronic ones, extrapolated to no smearing, with no zero-point, thermal or entropy terms and no spin–orbit coupling. They hold for this slab and coverage, and the slab's size wasn't varied for this case."], "reacting_bonds": {"mechanism_searched": "One Cl–F bond parts. The halves were drawn towards open atoms of the surface, but are free to end anywhere, or to part further.", "site_and_mechanism": "with F drawn to Ti and Cl to O", "bonds_to_break": ["F146–Cl145"], "pairs_that_the_search_drew_together": ["Ti133–F146", "O139–Cl145"]}, "outcome": "No barrier was found along this path. DFT followed it downhill to the reacted state. It starts 0.27 eV below the reactants apart, with the gas's nearest atom 3.2 Å from one of the surface's. The gas can also stay whole, as the adsorbed complex, and the barrier from that is unknown. The lowest product found with no other bond of the gas parted is ClF₂ (on 1 O and 2 Ti) + F (on 1 Ti).", "values": [{"quantity": "barrier from the path's start to its end", "definition": "No saddle was found, in r²SCAN+rVV10. The other methods didn't test that.", "eV": {"r²SCAN+rVV10": 0.0}}, {"quantity": "adsorption energy", "definition": "The energy of the adsorbed complex less that of the reactants apart. It's negative where the gas binds, before it reacts. Only places near the reacting sites were searched.", "eV": {"r²SCAN+rVV10": -1.22, "HSE06-D3(BJ)": -0.78, "rev-vdW-DF2": -1.14, "RPBE": -0.23}, "agreement": "The slab's 3 methods with dispersion agree on the sign, and span 0.44 eV, or 36% of r²SCAN+rVV10's value. RPBE, without dispersion, has the same sign as r²SCAN+rVV10.", "zero_point_term_to_add_eV": {"r²SCAN+rVV10": 0.02}}, {"quantity": "reaction energy", "definition": "The energy of the path's end less that of the reactants apart. It's negative where the step releases energy. The product is the minimum in which this path ends, and may not be the lowest.", "eV": {"r²SCAN+rVV10": -1.38, "HSE06-D3(BJ)": -1.26, "rev-vdW-DF2": -1.19, "RPBE": -0.45}, "agreement": "The slab's 3 methods with dispersion agree on the sign, and span 0.19 eV, or 14% of r²SCAN+rVV10's value. RPBE, without dispersion, has the same sign as r²SCAN+rVV10.", "zero_point_term_to_add_eV": {"r²SCAN+rVV10": 0.01}}, {"quantity": "reaction energy to the lowest product found", "definition": "The energy of the same bond's splitting, to the lowest product of a separate search over sites and conformers, which a learned potential proposed and DFT relaxed. No path to that product was calculated. This case's series take this value. In it Cl145 is bonded to O132, F146 and F148; F147 is bonded to Ti136.", "eV": {"r²SCAN+rVV10": -1.94, "HSE06-D3(BJ)": -1.65, "rev-vdW-DF2": -1.65, "RPBE": -0.81}, "agreement": "The slab's 3 methods with dispersion agree on the sign, and span 0.29 eV, or 15% of r²SCAN+rVV10's value. RPBE, without dispersion, has the same sign as r²SCAN+rVV10."}], "states": {"about": "All of these are r²SCAN+rVV10's, unless a key names another method. An atom's number is its place in the cell, and a bonded neighbour is any atom within about 1.3 times the sum of the covalent radii, which at a saddle can be a mere contact. Energies count from the surface before the step, with any arriving gas far away. A slab's gap and edges are those of the whole thin slab at its k-points, surface states and underside included, so they aren't the material's own. Where a molecule has no bound empty level, its LUMO is a state of its box. The dipole is the whole cell's, and is positive where its positive end is on top. Bader's charges are from VASP's smooth valence density, in basins that critic2 found, and in tests lay up to 0.23 e from those of our DFT code (about 6% of Si's, and 10% of H's). ", "in_order": [{"state": "the surface before the step", "is": "a minimum", "bonded_neighbours_Å": {"Ti133": "O109 1.77, O139 1.82, O128 1.97, O127 1.97, O123 2.03", "O139": "Ti133 1.82, Ti115 1.83"}, "bader_charges_e": {"Ti133": 2.27, "O139": -1.03}, "gap_eV": {"r²SCAN+rVV10": 2.89, "HSE06-D3(BJ)": 4.04}, "band_edges_from_the_vacuum_eV": {"r²SCAN+rVV10": {"highest_filled": -7.85, "lowest_empty": -4.97}, "HSE06-D3(BJ)": {"highest_filled": -8.58, "lowest_empty": -4.54}}, "dipole_e_Å": 0.0}, {"state": "the arriving gas", "is": "a molecule of ClF₃", "lengths_Å": {"F146–Cl145": 1.72}, "bonded_neighbours_Å": {"Cl145": "F147 1.61, F146 1.72, F148 1.72", "F146": "Cl145 1.72"}, "bader_charges_e": {"Cl145": 1.3, "F146": -0.47}, "homo_lumo_gap_eV": {"r²SCAN+rVV10": 3.45, "HSE06-D3(BJ)": 5.15}}, {"state": "the adsorbed complex", "is": "a minimum off the path, the lowest that was found with the gas whole, which may lie at another site", "energy_eV": -1.22, "lengths_Å": {"F146–Cl145": 1.85, "F146–Ti133": 2.18, "F148–Ti134": 2.18}, "bonded_neighbours_Å": {"Ti133": "O109 1.82, O139 1.82, O127 1.90, O123 2.05, O128 2.05, F146 2.18", "Ti134": "O110 1.82, O140 1.82, O130 1.90, O125 2.05, O128 2.05, F148 2.18", "Cl145": "F147 1.68, F148 1.85, F146 1.85, O128 2.03", "F146": "Cl145 1.85, Ti133 2.18", "F148": "Cl145 1.85, Ti134 2.18"}, "bader_charges_e": {"Ti133": 2.31, "Ti134": 2.31, "Cl145": 1.16, "F146": -0.52, "F148": -0.52, "sum over the atoms from the gas": -0.27}, "gap_eV": {"r²SCAN+rVV10": 2.88, "HSE06-D3(BJ)": 4.04}, "dipole_e_Å": -0.2, "other_bonds_since_the_reactants": "O128–Cl145 and Ti134–F148 formed"}, {"state": "the path's start", "is": "no minimum, but the point from which DFT's free relaxation began, as the potential's search placed it", "energy_eV": -0.27, "lengths_Å": {"F146–Cl145": 1.74, "Ti133–F146": 3.37, "O139–Cl145": 3.35}}, {"state": "the path's end", "is": "a minimum", "energy_eV": -1.38, "lengths_Å": {"F146–Cl145": 2.43, "Ti133–F146": 1.83, "O139–Cl145": 1.81}, "bonded_neighbours_Å": {"Ti133": "F146 1.83, O123 1.93, O128 1.96, O109 1.97, O127 1.97, O139 2.00", "O139": "Cl145 1.81, Ti115 1.97, Ti133 2.00", "Cl145": "F148 1.64, F147 1.73, O139 1.81", "F146": "Ti133 1.83"}, "bader_charges_e": {"Ti133": 2.38, "O139": -0.99, "Cl145": 1.23, "F146": -0.63, "sum over the atoms from the gas": -0.25}, "gap_eV": {"r²SCAN+rVV10": 2.79, "HSE06-D3(BJ)": 4.01}, "dipole_e_Å": -0.33}]}, "structures": {"about": "Positions in Å of the reacting groups and the atoms that hold them, with the vacuum along +z. The minima and saddles are r²SCAN+rVV10's. The slab is periodic in its plane, so two bonded atoms may be printed a cell apart.", "the path's start": "O109 1.87 1.97 16.47; Ti115 1.87 3.80 17.42; O123 1.87 -0.93 17.40; O127 -0.02 0.52 18.17; O128 3.76 0.52 18.17; Ti133 1.87 1.02 17.98; O139 1.87 2.63 18.85; Cl145 1.73 2.03 22.14; F146 1.81 0.51 21.31; F147 1.68 1.18 23.51; F148 1.64 3.45 23.10", "the path's end": "O109 1.91 2.06 16.56; Ti115 1.88 3.89 17.28; O123 1.89 -0.86 17.36; O127 -0.04 0.56 18.08; O128 3.83 0.56 18.09; Ti133 1.90 0.90 18.16; O139 1.86 2.77 18.90; Cl145 1.56 2.78 20.68; F146 1.88 0.48 19.94; F147 1.27 2.92 22.38; F148 1.39 4.40 20.60"}, "run_times": ["search for the step's paths with the learned potential PET-MAD and D3(BJ) (148 atoms): 7,882 s on 16 vCPUs (AMD EPYC).", "starts for a second search with the learned potential PET-MAD and D3(BJ) (148 atoms): 403 s on 8 vCPUs (AMD EPYC).", "searches for saddles and their ends with a learned potential, and not DFT (148 atoms): 138 s on one shared H100.", "r²SCAN+rVV10 relaxation in VASP, with the learned potential PET-MAD choosing the steps, 9 runs (144 to 148 atoms): 643 to 6,993 s each on 32 vCPUs (AMD EPYC, Intel Xeon).", "r²SCAN+rVV10 single point in VASP, after a rough start in RPBE, 11 runs (144 to 148 atoms): 359 to 1,860 s each on 32 vCPUs (AMD EPYC, Intel Xeon).", "r²SCAN+rVV10 relaxation of a molecule in VASP, with the learned potential PET-MAD choosing the steps (4 atoms): 225 s on 8 vCPUs (Intel Xeon).", "r²SCAN+rVV10 single point of a molecule in VASP, after a rough start in RPBE (4 atoms): 160 s on 8 vCPUs (AMD EPYC).", "r²SCAN+rVV10 search for saddles and their ends in VASP, with the learned potential PET-MAD choosing the steps (148 atoms): 15,964 s on 32 vCPUs (AMD EPYC).", "rev-vdW-DF2 single point in VASP, after a rough start in RPBE, 4 runs (144 to 148 atoms): 466 to 721 s each on 16 vCPUs (AMD EPYC, Intel Xeon).", "RPBE single point in VASP, after a rough start in RPBE, 4 runs (144 to 148 atoms): 467 to 621 s each on 16 vCPUs (AMD EPYC, Intel Xeon).", "HSE06-D3(BJ) single point in VASP, after a rough start in RPBE, 4 runs (144 to 148 atoms): 2,000 to 3,760 s each on 32 vCPUs (AMD EPYC).", "rev-vdW-DF2 single point of a molecule in VASP, after a rough start in RPBE (4 atoms): 90 s on 8 vCPUs (AMD EPYC).", "RPBE single point of a molecule in VASP, after a rough start in RPBE (4 atoms): 54 s on 8 vCPUs (AMD EPYC).", "HSE06-D3(BJ) single point of a molecule in VASP, after a rough start in RPBE (4 atoms): 32 s on 8 vCPUs (AMD EPYC).", "r²SCAN+rVV10 force constants by finite differences in VASP, 3 runs (144 to 148 atoms): 7,335 to 12,803 s each on 32 vCPUs (AMD EPYC).", "r²SCAN+rVV10 force constants by finite differences in VASP (4 atoms): 661 s on 8 vCPUs (AMD EPYC)."]}